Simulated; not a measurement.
{"formula": "Cm3NbO7", "space_group": "Cmcm", "property": "band gap", "method": {"name": "HSE06, without phonons or spin–orbit coupling, but for the values that name the coupling", "program": "dft", "known_error": "We have no test on such magnets, and in our tests on four magnetic dioxides of actinides HSE06 missed the measured gap by 0.3 eV on average."}, "notes": ["HSE06's band edges were sought on its k-mesh, at points where the ground state's bands lie at or near their edges, and where its own levels pointed to a narrower gap. So a place that symmetry doesn't fix is usually taken from those bands, and is only rough.", "That is with the moments along c, and is only an estimate, since a magnet's band edges may be other states in the two methods.", "Coordinates of k are in the reciprocal axes of the conventional cell.", "The remaining notes are on the crystal's structure and ground state.", "Nearly all the compounds of Cm from which the hull is built are copies of like elements' compounds, so a missing competing phase is likelier than usual.", "r²SCAN can choose the wrong magnetic order, or give one to a crystal that really has none."], "caution": "The crystal's structure or ground state is in some doubt; see the notes after the results.", "values": {"band_gap_eV": 3.71, "gap_type": "indirect, but nearly direct", "valence_top_at": "near k = (0, 1, 0.05)", "conduction_bottom_at": "Γ", "least_direct_gap_eV": 3.73, "least_direct_gap_at": "Γ", "band_gap_with_spin_orbit_eV": 3.22}, "structure": {"cell": {"a": 7.587, "b": 10.784, "c": 7.67}, "sites": [["Cm", "4a", 0, 0, 0], ["Cm", "8g", 0.2324, 0.2682, 0.25], ["Nb", "4b", 0, 0.5, 0], ["O", "4c", 0, 0.1345, 0.25], ["O", "4c", 0, 0.44, 0.25], ["O", "4c", 0, 0.8701, 0.25], ["O", "16h", 0.1924, 0.3776, 0.5313]], "relaxed_in": "r²SCAN", "starting_structure": "a guess, made by putting other elements into another crystal's structure, with its cell estimated from like compounds, by learned potentials and a fit to DFT's volumes"}, "ground_state": {"method": "r²SCAN", "program": "dft", "energy_above_hull_meV_per_atom": 8, "band_gap_eV": 2.38, "band_gap_with_spin_orbit_eV": 1.89, "magnetic_order": "antiferromagnetic"}, "notes_on_the_results": {"notes": ["The gap with spin–orbit coupling is HSE06's, less the 0.49 eV that the coupling takes from the gap in r²SCAN on this structure.", "The remaining notes are on the crystal's structure and ground state.", "The crystal lies 8 meV per atom above another structure of this formula, one built by analogy with a form of Sm₃NbO₇, in space group Pnma."]}, "run_times": {"this_property": ["HSE06 single point with band energies (22 atoms, 36 k-points, bands at 6 k-points, spin-polarised): 11 min on 16 vCPUs (Intel Xeon)."]}}